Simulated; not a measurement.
{"formula": "FeSnF4", "space_group": "C2/c", "property": "altermagnetism and spin splitting", "method": {"name": "r²SCAN+U (U = 2.5 eV on Fe)", "program": "dft", "known_error": "Its classing of a given order agreed with a second analysis for all 137 antiferromagnets in our tests, so it is as sure as the calculated order and structure."}, "notes": ["In the calculated order, spins are opposed in all of the Fe–Fe pairs at 3.72 Å and in none at 4.86 Å. The real crystal's pattern can be another.", "The values leave out spin–orbit coupling.", "The remaining notes are on the crystal's structure and ground state.", "In our tests on five chlorides and bromides, the gap in r²SCAN with a U was up to 1.5 eV too narrow. We have tested no fluoride, whose gap may be several eV too narrow.", "r²SCAN+U can choose the wrong magnetic order, or give one to a crystal that really has none."], "caution": "Some of these results are doubtful; see the notes after them.", "structure": {"cell": {"a": 12.819, "b": 4.864, "c": 5.625, "beta": 102.21}, "sites": [["Fe", "4c", 0.25, 0.25, 0], ["Sn", "4e", 0, 0.2439, 0.25], ["F", "8f", 0.0895, 0.4271, 0.9516], ["F", "8f", 0.1924, 0.0549, 0.2774]], "relaxed_in": "r²SCAN+U (U = 2.5 eV on Fe)", "starting_structure": "a calculated one from the Alexandria database"}, "values": {"is_altermagnet": false, "largest_spin_moment_within_a_sphere_μB": 3.43, "best_other_order_less_best_altermagnet_meV_per_magnetic_atom": -0.4}, "ground_state": {"method": "r²SCAN+U", "program": "dft", "energy_above_hull_meV_per_atom": 24, "magnetic_order": "antiferromagnetic"}, "notes_on_the_results": {"notes": ["It isn't an altermagnet, since a translation takes one spin's atoms to the other's, which makes the two spins' bands the same at every k-point. Of the orders that were searched, the best altermagnet lies within 0.5 meV per Fe of it, which is too close to rank. That compares the best order of each sort on the structure and k-points of the search's rougher runs, and so leaves out what each gains by relaxing. The two oppose about the same shares of the near pairs of spins, so a list of orders by those shares may show them as one.", "The remaining notes are on the crystal's structure and ground state.", "The crystal's relaxation moved far from the starting structure.", "The crystal's relaxation began in space group Cc with 12 atoms in the primitive cell, and ended within 0.03 Å of the higher symmetry of space group C2/c.", "Another structure of this formula, one from Alexandria in space group P-1, lies 5 meV per atom below the crystal."]}}